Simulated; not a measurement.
{"formula": "CaSeO4", "space_group": "P2_1/c", "property": "dielectric response", "method": {"name": "r²SCAN perturbation theory, at 0 K", "program": "dft", "known_error": "In our tests against measurements, in r²SCAN, electronic permittivities of main-group and closed-shell compounds were typically 4% too high (65 crystals), and static ones under 20 were 4% off (85, mostly measured at room temperature)."}, "notes": ["The indices and the reflectance, at normal incidence, hold well below the gap and above the vibrations, and the polarisability is by Clausius and Mossotti's relation. A single permittivity is a mean over directions, and the single index and the reflectance follow from the mean electronic permittivity. The principal indices are listed lowest first, and the birefringence is their spread.", "Tensors have x along a and y in the plane of a and b, and a Born tensor is that of the atom at its site's listed position, with a row for each direction of the field. An element's sites are numbered in the structure's order.", "The listed frequencies are harmonic, at Γ and transverse, with each degenerate set given once. Stability away from Γ wasn't calculated.", "The remaining notes are on the crystal's structure and ground state.", "A real form can lie above another if it is made at high pressure or temperature. DFT can also misrank two forms, as r²SCAN puts rutile above anatase, and hcp Co above bcc.", "The gap in r²SCAN is typically 20 to 30% too narrow, by our tests."], "caution": "The crystal's structure or ground state is in some doubt; see the notes after the results.", "values": {"static_permittivity": 9.34, "electronic_permittivity": 2.98, "ionic_permittivity": 6.36, "refractive_index": 1.73, "principal_refractive_indices": [1.709, 1.712, 1.76], "birefringence": 0.052, "reflectance_below_the_gap": 0.071, "electronic_polarisability_Å3_per_formula_unit": 7.47, "static_permittivity_tensor": [[10.9, 0, -0.08], [0, 8.64, 0], [-0.08, 0, 8.46]], "electronic_permittivity_tensor": [[3.1, 0, 0.01], [0, 2.92, 0], [0.01, 0, 2.93]], "born_charges_e": [{"site": "Ca", "mean": 2.63, "tensor": [[2.66, 0.32, 0.01], [-0.06, 2.62, -0.07], [-0.02, -0.15, 2.62]]}, {"site": "Se", "mean": 3.37, "tensor": [[3.58, -0.21, -0.07], [-0.06, 3.31, 0.16], [-0.05, 0.09, 3.24]]}, {"site": "O1", "mean": -1.56, "tensor": [[-1.41, -0.45, -0.18], [-0.46, -1.82, -0.16], [-0.15, -0.1, -1.44]]}, {"site": "O2", "mean": -1.49, "tensor": [[-1.68, -0.33, 0.08], [-0.46, -1.78, 0.08], [0.12, 0.18, -1.01]]}, {"site": "O3", "mean": -1.51, "tensor": [[-1.66, 0.26, 0.38], [0.2, -1.23, -0.38], [0.44, -0.25, -1.63]]}, {"site": "O4", "mean": -1.45, "tensor": [[-1.49, 0.06, -0.22], [0.1, -1.09, 0.3], [-0.34, 0.34, -1.78]]}], "infrared_active_frequencies_cm-1": [85, 98, 118, 128, 143, 158, 165, 184, 188, 192, 196, 212, 212, 226, 238, 306, 314, 359, 387, 401, 407, 432, 434, 452, 482, 840, 842, 856, 859, 868, 872, 903, 911], "permittivity_that_each_adds": [0.5, 0.11, 0.29, 0.02, 0.31, 0.36, 0.01, 0.83, 0.66, 1.46, 0.09, 0.29, 0.2, 0.01, 0.05, 0.02, 0.0, 0.18, 0.03, 0.07, 0.24, 0.01, 0.0, 0.18, 0.0, 0.12, 0.04, 0.03, 0.01, 0.13, 0.0, 0.09, 0.0], "other_optical_frequencies_cm-1": [72, 91, 108, 118, 124, 125, 135, 139, 142, 163, 171, 187, 189, 190, 206, 214, 234, 240, 322, 341, 368, 385, 397, 418, 424, 449, 469, 477, 853, 854, 858, 868, 880, 895, 903, 910], "highest_polar_longitudinal_frequency_cm-1": 953}, "structure": {"cell": {"a": 6.691, "b": 7.088, "c": 8.316, "beta": 127.12}, "sites": [["Ca", "4e", 0.1876, 0.149, 0.2788], ["Se", "4e", 0.3107, 0.6621, 0.195], ["O", "4e", 0.1197, 0.6546, 0.607], ["O", "4e", 0.1772, 0.5008, 0.2438], ["O", "4e", 0.3432, 0.6018, 0.0208], ["O", "4e", 0.3993, 0.2095, 0.1131]], "relaxed_in": "r²SCAN", "starting_structure": "a calculated one from the Materials Project"}, "ground_state": {"method": "r²SCAN", "program": "dft", "energy_above_hull_meV_per_atom": 8, "magnetic_order": "none"}, "notes_on_the_results": {"notes": ["Of the 6.36 that the ions add to the mean permittivity, 1.46 comes from the vibration at 192 cm⁻¹ (kinetic energy 76% Ca and 20% O), 0.83 from that at 184 cm⁻¹ (66% Ca, 21% O and 13% Se) and 0.66 from that at 188 cm⁻¹ (58% O and 37% Ca). The lowest vibration that adds 0.1 or more is at 85 cm⁻¹ (46% O, 33% Se and 22% Ca), and adds 0.50. The polar vibrations' mean frequency, weighted by what each adds and taken over inverse squares, is 164 cm⁻¹.", "The lowest optical vibration's kinetic energy is 75% O and 18% Ca, and the highest one's 80% O and 20% Se.", "The structure's symmetry forbids piezoelectricity.", "The remaining notes are on the crystal's structure and ground state.", "The crystal lies 8 meV per atom above another structure of this formula, one from the Materials Project in space group Cmce."]}, "run_times": {"this_property": ["r²SCAN DFPT Γ-point phonons, permittivity and Born charges with their ground state (24 atoms, 36 k-points, further k-points of its own for the field's response): 80 s on 16 vCPUs (Intel Xeon)."]}}